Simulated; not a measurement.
{"formula": "V12RhAl3", "space_group": "Pmmm", "property": "electric field gradients and quadrupole couplings", "method": {"name": "r²SCAN", "program": "dft", "known_error": "In our tests on 74 crystals, none a known magnet or with a U, 83 quadrupole couplings lay typically 10% from the measured ones, but small ones can be far off, and in four salts with nearly degenerate d orbitals Fe's Mössbauer splittings were mostly 1.6 to 3 times too large."}, "notes": ["The gradients are for atoms at rest. Vzz is the tensor's principal value of largest size. A coupling is the size of eQVzz/h, for the isotope's tabulated quadrupole moment Q (Stone, IAEA, INDC(NDS)-0833, 2021). A site's number counts its element's sites in the structure's order.", "The gradients are those of the magnetic state, whose order, uneven filling of the orbitals or slight distortion can give a site a gradient or an asymmetry that the structure's symmetry forbids. Where it makes a site's atoms differ, the largest is given. An NQR line leaves out the hyperfine field of that order, which would split it."], "caution": "Some of these results are doubtful; see the notes after them.", "structure": {"cell": {"a": 4.765, "b": 4.746, "c": 9.586}, "sites": [["V", "2m", 0, 0.2513, 0], ["V", "2n", 0, 0.2433, 0.5], ["V", "2s", 0.5, 0, 0.1183], ["V", "2s", 0.5, 0, 0.3676], ["V", "4x", 0.2547, 0.5, 0.2477], ["Rh", "1f", 0.5, 0.5, 0], ["Al", "1h", 0.5, 0.5, 0.5], ["Al", "2q", 0, 0, 0.25]], "relaxed_in": "r²SCAN", "starting_structure": "a calculated one from the Alexandria database"}, "values": {"sites": {"V1": {"Vzz_1e21_V_per_m2": -2.09, "asymmetry": 0.52, "isotope": "51V", "quadrupole_coupling_size_MHz": 2.63, "highest_NQR_line_MHz": 0.548}, "V2": {"Vzz_1e21_V_per_m2": 5.49, "asymmetry": 0.05, "isotope": "51V", "quadrupole_coupling_size_MHz": 6.9, "highest_NQR_line_MHz": 1.48}, "V3": {"Vzz_1e21_V_per_m2": 4.12, "asymmetry": 0.43, "isotope": "51V", "quadrupole_coupling_size_MHz": 5.18, "highest_NQR_line_MHz": 1.09}, "V4": {"Vzz_1e21_V_per_m2": 1.22, "asymmetry": 0.91, "isotope": "51V", "quadrupole_coupling_size_MHz": 1.54, "highest_NQR_line_MHz": 0.301}, "V5": {"Vzz_1e21_V_per_m2": 3.43, "asymmetry": 0.1, "isotope": "51V", "quadrupole_coupling_size_MHz": 4.31, "highest_NQR_line_MHz": 0.923}, "Rh": {"Vzz_1e21_V_per_m2": -0.27, "asymmetry": 0.82}, "Al1": {"Vzz_1e21_V_per_m2": 0.06, "asymmetry": 0.91, "Vzz_axis": "along b", "isotope": "27Al", "quadrupole_coupling_size_MHz": 0.226, "highest_NQR_line_MHz": 0.061}, "Al2": {"Vzz_1e21_V_per_m2": 0.1, "asymmetry": 0.32, "Vzz_axis": "along c", "isotope": "27Al", "quadrupole_coupling_size_MHz": 0.341, "highest_NQR_line_MHz": 0.1}}}, "ground_state": {"method": "r²SCAN", "program": "dft", "energy_above_hull_meV_per_atom": 70, "magnetic_order": "antiferromagnetic", "kind_of_order_is_decided_in_this_method": false}, "notes_on_the_results": {"notes": ["By Löwdin's projections, Al1's p orbital along the axis of Vzz holds 0.93 electrons, and the two across it 0.94 each on average; Al2's p orbital along the axis of Vzz holds 0.93 electrons, and the two across it 0.94 each on average. These counts move charge from anions to cations, so they compare only between sites with like neighbours, and to about 0.03 electron. In our tests an imbalance of under 0.2 electron followed the gradient poorly.", "At V1, V2, V3, V4, V5 and Rh, a coarser mesh of k-points may change the gradient by up to a quarter, or by 0.04 × 10²¹ V/m² where it is small.", "Where the asymmetry is near 1, Vzz's sign and axis say little.", "The remaining notes are on the crystal's structure and ground state.", "The magnetic order is undecided, since the lowest states are too close to rank with confidence. DFT often gives a metal weak moments that the real one lacks, so this one's may not be real."]}, "run_times": {"this_property": ["r²SCAN single point with electric field gradients, 2 runs (16 atoms, spin-polarised): 2.9 min (448 k-points) and 3.6 min (900 k-points) on 16 vCPUs (AMD EPYC).", "r²SCAN single point (16 atoms, 448 k-points, spin-polarised): 3.4 min on 16 vCPUs (AMD EPYC).", "Together these used 2.6 vCPU-hours."]}}